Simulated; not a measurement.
{"formula": "Rb2PbNiBr6", "space_group": "Fm-3m", "property": "relaxed structure and formation energy", "method": {"name": "r²SCAN+U+rVV10 (U = 2.4 eV on Ni)", "program": "dft", "known_error": "On oxides and halides with a U in our tests, it missed measured formation enthalpies by 0.03 eV per atom and volumes by 2% on average. Its competing phases and elements may have used any of our builds. Put on one zero, their energies agreed within 0.13 meV per atom in nine of ten, but about one magnetic run in fifty ended in another state."}, "notes": ["A learned potential took the relaxation's first steps, and DFT finished it. No distortion of lower symmetry was looked for, except any that an order of spins or orbitals brings, so the crystal may be unstable against one.", "The values with spin–orbit coupling rest on a further run, with no atom moved and the spins started along c. All the others leave it out. In our tests on four compounds of Pb, formation energies lay 0.12 eV per atom below measured enthalpies on average without the coupling, and 0.03 below with it.", "The hull is built from a list of measured and predicted phases of these elements, in the same method. Most of those were relaxed by a learned potential and then loosely by DFT, which in a few left the potential's cell as it was.", "The energies of the metals with a U, and of O₂, F₂ and Cl₂, each have a shift that is fitted to measured formation enthalpies.", "The formation energy is relative to bcc Rb, fcc Pb, Ni's fitted energy and solid Br₂.", "Our list of phases has no other structure of this formula, so none was compared.", "Its gap is called direct or indirect in the zone of the magnetic cell, which is twice as large as the crystal's primitive cell and folds its bands.", "In our tests on five chlorides and bromides, the gap in r²SCAN with a U was up to 1.5 eV too narrow.", "With spin–orbit coupling a gap in r²SCAN+U+rVV10 is usually too narrow, so it needn't be nearer the real one than the gap without.", "r²SCAN+U+rVV10 can choose the wrong magnetic order, or give one to a crystal that really has none."], "structure": {"cell": {"a": 10.945}, "sites": [["Rb", "8c", 0.25, 0.25, 0.25], ["Pb", "4a", 0, 0, 0], ["Ni", "4b", 0.5, 0.5, 0.5], ["Br", "24e", 0.2673, 0, 0]], "relaxed_in": "r²SCAN+U+rVV10 (U = 2.4 eV on Ni)", "before_relaxation": {"source": "a calculated one from the Open Quantum Materials Database", "space_group": "Fm-3m", "cell": {"a": 11.058}, "sites": [["Rb", "8c", 0.25, 0.25, 0.25], ["Pb", "4a", 0, 0, 0], ["Ni", "4b", 0.5, 0.5, 0.5], ["Br", "24e", 0.2685, 0, 0]]}}, "values": {"formation_energy_eV_per_atom": -1.279, "energy_above_hull_meV_per_atom": 58, "band_gap_eV": 2.05, "gap_is_direct": false, "least_direct_gap_eV": 2.14, "density_g_per_cm3": 4.64, "volume_Å3_per_atom": 32.78, "magnetic_order": "antiferromagnetic", "kind_of_order_is_decided_in_this_method": true, "net_moment_μB_per_formula_unit": 0.0, "formation_energy_with_spin_orbit_eV_per_atom": -1.249, "band_gap_with_spin_orbit_eV": 1.9, "dimensions_of_bonding": 3, "is_polar": false, "nearest_neighbours_Å": {"Ni–Br": 2.55, "Pb–Br": 2.93, "Rb–Br": 3.87}, "neighbours": {"Rb": "12 Br at 3.87 Å [RbBr₁₂ cuboctahedron]", "Pb": "6 Br at 2.93 Å [PbBr₆ octahedron]", "Ni": "6 Br at 2.55 Å [NiBr₆ octahedron]", "Br": "1 Ni at 2.55 Å, 1 Pb at 2.93 Å (Ni–Br–Pb 180°) and 4 Rb at 3.87 Å"}, "lowest_mixture_of_other_formulas": [{"formula": "RbNiBr3", "space_group": "P6_3/mmc", "share_of_atoms": 0.5, "formation_energy_eV_per_atom": -1.217, "structure_is_from": "the Materials Project"}, {"formula": "RbPb2Br5", "space_group": "I4/mcm", "share_of_atoms": 0.343, "formation_energy_eV_per_atom": -1.324, "structure_is_from": "the Materials Project"}, {"formula": "Rb4PbBr6", "space_group": "R-3c", "share_of_atoms": 0.157, "formation_energy_eV_per_atom": -1.75, "structure_is_from": "the Materials Project"}], "energy_above_that_mixture_meV_per_atom": 58}, "notes_on_the_results": {"notes": ["Through its 6 Br, Pb shares corners with 6 Ni. Through its 6 Br, Ni shares corners with 6 Pb. That count leaves out Rb.", "Occupations of the d shells' natural orbitals, out of 1 for each spin, with U = 2.4 eV on Ni: Ni, majority 1.00 × 3, 0.99 × 2 and minority 1.00 × 3, 0.20 × 2."]}, "run_times": {"relaxation_and_ground_state": ["The learned potential PET-OMat, first guess at the structure, which DFT may not use (10 atoms): 8 s on 4 vCPUs (Intel Xeon).", "r²SCAN+U+rVV10 single point, 4 runs (10 atoms): from 6 s (3×3×3 k-mesh, light settings) to 19 s (3×3×3 k-mesh, spin-polarised) on 4 vCPUs (Intel Xeon), summing to 43 s.", "r²SCAN+U+rVV10 single point, 2 runs (20 atoms, 32 k-points, spin-polarised, light settings): 8 to 10 s each on 16 vCPUs (Intel Xeon).", "r²SCAN+U+rVV10 relaxation (10 atoms, 3×3×3 k-mesh, spin-polarised, 5 steps): 23 s on 4 vCPUs (Intel Xeon).", "r²SCAN+U+rVV10 relaxation, 3 runs (spin-polarised): from 9 s (10 atoms, 5×5×5 k-mesh, 2 steps) to 19 s (20 atoms, 64 k-points, 3 steps) on 16 vCPUs (Intel Xeon), summing to 39 s.", "r²SCAN+U+rVV10 single point with band energies, 4 runs (20 atoms, spin-polarised): from 15 s (16 k-points, bands at 10 k-points) to 34 s (64 k-points, bands at 38 k-points) on 16 vCPUs (Intel Xeon), summing to 99 s.", "r²SCAN+U+rVV10+SOC single point with band energies, 2 runs (20 atoms, 16 k-points): 60 s (bands at 10 k-points) and 81 s (with a search for the band edges over many further k-points) on 16 vCPUs (Intel Xeon).", "Together these used 84 vCPU-minutes."]}}